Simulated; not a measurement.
{"formula": "SmAlO3", "space_group": "Pnma", "property": "the electronic and static permittivities, Born charges and optical vibrations at Γ", "method": {"name": "the dielectric response, starting from the crystal as relaxed in r²SCANh", "program": "our DFT code", "run_in": "r²SCANh", "by_quantity": ["birefringence: r²SCANh, of the electrons alone, at long wavelengths; in size", "refractive index: r²SCANh, of the electrons alone, at long wavelengths"], "in_general": "Perturbation theory gives the electronic permittivity and, except in most magnets, the Born charges. Where it can't take the ground state's functional, another stands in. Harmonic vibrations give the ions' part. Against measurements, r²SCAN's electronic permittivity was typically 5% off (HSE06's 2%), at worst 31% high or 66% low, and the top frequency 3%. Across 120 crystals, r²SCAN's static permittivity was typically 4% off below 20, and 21% above. Our DFT code gives the electrons' response and force constants. A repeat uses VASP. Our own scripts take slopes where runs give only forces or Berry phases, impose symmetry and sum rules, find the modes, and apply Gonze and Lee's formulas.", "caveats": ["Our DFT code calculated the response to a field and the vibrations at Γ by perturbation theory in r²SCANh, for the relaxed crystal. The force constants come from a coarser k-mesh than usual, and are corrected by the change that r²SCAN shows between the two. The field's k-mesh was a little too coarse. So the response is corrected by two thirds of the change that r²SCAN shows from that mesh to a converged one, since HSE06's electronic permittivity changed by about that share in our tests.", "Our PAW files hold the 4f electrons of Sm in the core, as those of a trivalent ion, so its 4f moments and levels are left out unless a method treats that shell by name."]}, "structure": {"cell": {"a": 5.279, "b": 7.45, "c": 5.273}, "sites": [["Sm", "4c", 0.029, 0.25, 0.493], ["Al", "4a", 0, 0, 0], ["O", "4c", 0.4898, 0.25, 0.5673], ["O", "8d", 0.223, 0.536, 0.7237]], "relaxed_in": "r²SCANh", "starting_structure": "a measured one from the Crystallography Open Database"}, "values": {"electronic_permittivity": 3.95, "static_permittivity": 18.7, "refractive_index": 1.987, "birefringence": 0.037, "lowest_optical_vibration_at_Γ_in_cm⁻¹": 84, "highest_vibration_at_Γ_without_the_longitudinal_shift_in_cm⁻¹": 772, "highest_vibration_at_Γ_with_the_longitudinal_shift_in_cm⁻¹": 772}, "notes_on_the_results": {"notes": ["Our DFT code calculated the response to a field and the vibrations at Γ by perturbation theory in r²SCANh, for the relaxed crystal. The force constants come from a coarser k-mesh than usual, and are corrected by the change that r²SCAN shows between the two. The field's k-mesh was a little too coarse. So the response is corrected by two thirds of the change that r²SCAN shows from that mesh to a converged one, since HSE06's electronic permittivity changed by about that share in our tests. Uncorrected, its mean is 3.94.", "Electronic permittivity ε∞, with the ions held: 3.95 along a, 3.88 along b and 4.02 along c, with a mean of 3.95. Well below the gap and above the vibrations, the mean gives a refractive index of 1.987, and the birefringence is 0.037.", "Born charges in e, as means over directions: Sm +4.08, Al +2.96, O1 −2.34, O2 −2.35.", "Static permittivity, with the ions free and the cell held: 20.5 along a, 17.7 along b and 18.0 along c, with a mean of 18.7. Of the 14.8 that the ions add to the mean, 3.66 comes from the vibration at 196 cm⁻¹ (kinetic energy 50% O, 35% Sm and 15% Al), 3.10 from that at 206 cm⁻¹ (51% O, 32% Sm and 17% Al) and 2.97 from that at 216 cm⁻¹ (50% O, 32% Sm and 18% Al). The lowest vibration that adds 0.1 or more is at 139 cm⁻¹ (89% Sm), and adds 0.37. The polar vibrations' mean frequency, weighted by what each adds and taken over inverse squares, is 232 cm⁻¹.", "Optical vibrations at Γ, without the longitudinal shift, run from 84 to 772 cm⁻¹, and number 57. The lowest one's kinetic energy is 88% Sm and 12% O, and the highest one's 100% O. With the field that a long polar wave brings, the polar vibrations reach 766 cm⁻¹ at most, so the highest frequency is still the 772 of one that isn't polar."]}, "run_times": {"this_calculation": ["Our DFT code, r²SCANh DFPT Γ-point phonons with their ground state (20 atoms, 24 k-points): 21 min on 16 vCPUs (AMD EPYC).", "Our DFT code, r²SCAN DFPT Γ-point phonons with their ground state, 2 runs (20 atoms): 48 s (24 k-points) and 88 s (54 k-points) on 16 vCPUs (AMD EPYC).", "Our DFT code, r²SCANh single point (20 atoms, 18 k-points): 31 s on 16 vCPUs (AMD EPYC).", "Our DFT code, r²SCANh DFPT permittivity and Born charges with their ground state (20 atoms, 18 k-points): 2.2 min on 16 vCPUs (AMD EPYC).", "Our DFT code, r²SCAN DFPT permittivity and Born charges with their ground state, 2 runs (20 atoms): 14 s (18 k-points) and 34 s (54 k-points) on 16 vCPUs (AMD EPYC).", "Together these used 7.2 vCPU-hours."]}}